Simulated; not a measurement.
{"formula": "Y2C3", "space_group": "I-43d", "property": "phonon spectrum", "method": {"name": "harmonic phonons by finite displacements in r²SCAN", "program": "Our DFT code for the forces and phonopy 4.13 for the interpolation, with our own scripts for the force constants and sums", "known_error": "In our tests of r²SCAN, 11 of 136 crystals with a measured structure had an imaginary mode, and in 7 crystals whose lowest mode was at 20i to 73i cm⁻¹, VASP's lay within 9 cm⁻¹ of it."}, "notes": ["The force constants are from frozen waves at 3 distinct wavevectors, on a superlattice that is at least 14 Å across.", "The electrons are smeared by 0.15 eV, which weakens any anomaly that comes from the Fermi surface.", "The zone's boundary is listed only where a wave doubles the cell.", "In a metal an imaginary mode can depend on the functional: in our test on a compound without moments, one of about 70i cm⁻¹ in r²SCAN was a real 75 in PBEsol.", "The k-points can move a metal's low modes far: in our tests a denser mesh raised one by half in one metal, and made a large imaginary one real in another.", "The dispersion's lines are in the reciprocal axes of the conventional cell, and run from Γ up to the wave that doubles the primitive cell. A point with * is interpolated, which is least sure for the lowest branches, and can make a real mode imaginary.", "A negative frequency is an imaginary one."], "caution": "Some of these results are doubtful; see the notes after them.", "structure": {"cell": {"a": 8.243}, "sites": [["Y", "16c", 0.0501, 0.0501, 0.0501], ["C", "24d", 0.2944, 0, 0.25]], "relaxed_in": "r²SCAN", "starting_structure": "a calculated one from the Materials Project"}, "values": {"has_imaginary_modes": true, "most_imaginary_frequency_cm-1": -93, "most_imaginary_at": "Γ", "highest_frequency_cm-1": 1454, "optical_frequencies_at_gamma_cm-1": [-93, -93, -93, -79, -79, -79, 144, 144, 144, 154, 154, 154, 165, 165, 165, 165, 165, 171, 171, 171, 177, 179, 179, 186, 186, 186, 197, 197, 197, 215, 275, 275, 275, 311, 343, 343, 362, 362, 362, 449, 449, 449, 455, 455, 455, 500, 500, 500, 515, 515, 515, 1349, 1349, 1358, 1358, 1358, 1454], "frequencies_at_zone_boundary_cm-1": {"N": [-45, -45, 74, 74, 97, 97, 104, 104, 112, 112, 120, 120, 139, 139, 152, 152, 154, 154, 161, 161, 162, 162, 169, 169, 177, 177, 184, 184, 186, 186, 211, 211, 235, 235, 257, 257, 338, 338, 344, 344, 349, 349, 448, 448, 456, 456, 471, 471, 483, 483, 510, 510, 527, 527, 1351, 1351, 1361, 1361, 1414, 1414], "H": [52, 52, 52, 52, 112, 112, 119, 119, 119, 119, 119, 119, 149, 149, 149, 149, 149, 149, 166, 166, 166, 166, 176, 176, 176, 176, 176, 176, 181, 181, 222, 222, 222, 222, 222, 222, 343, 343, 343, 343, 343, 343, 456, 456, 456, 456, 480, 480, 480, 480, 480, 480, 541, 541, 1380, 1380, 1380, 1380, 1380, 1380]}, "dispersion_cm-1": {"(ζ, 0, 0)": {"ζ = 0": [-93, -93, -93, -79, -79, -79, 0, 0, 0, 144, 144, 144, 154, 154, 154, 165, 165, 165, 165, 165, 171, 171, 171, 177, 179, 179, 187, 187, 187, 197, 197, 197, 215, 275, 275, 275, 311, 343, 343, 362, 362, 362, 449, 449, 449, 455, 455, 455, 500, 500, 500, 515, 515, 515, 1349, 1349, 1358, 1358, 1358, 1454], "ζ = 1/2*": [-47, -47, 31, 64, 64, 64, 86, 86, 121, 121, 123, 141, 142, 144, 144, 145, 150, 158, 158, 167, 168, 168, 169, 173, 176, 180, 180, 183, 193, 193, 196, 204, 219, 254, 254, 261, 334, 339, 346, 350, 352, 352, 450, 450, 457, 457, 459, 466, 491, 491, 494, 508, 530, 530, 1347, 1364, 1367, 1369, 1369, 1437], "ζ = 1": [52, 52, 52, 52, 112, 112, 119, 119, 119, 119, 119, 119, 149, 149, 149, 149, 149, 149, 166, 166, 166, 166, 176, 176, 176, 176, 176, 176, 181, 181, 222, 222, 222, 222, 222, 222, 343, 343, 343, 343, 343, 343, 456, 456, 456, 456, 480, 480, 480, 480, 480, 480, 541, 541, 1380, 1380, 1380, 1380, 1380, 1380]}, "(ζ, ζ, 0)": {"ζ = 0": [-93, -93, -93, -79, -79, -79, 0, 0, 0, 144, 144, 144, 154, 154, 154, 165, 165, 165, 165, 165, 171, 171, 171, 177, 179, 179, 187, 187, 187, 197, 197, 197, 215, 275, 275, 275, 311, 343, 343, 362, 362, 362, 449, 449, 449, 455, 455, 455, 500, 500, 500, 515, 515, 515, 1349, 1349, 1358, 1358, 1358, 1454], "ζ = 1/4*": [-83, -70, -47, -28, 29, 50, 55, 62, 94, 137, 137, 142, 146, 147, 149, 152, 155, 161, 162, 164, 165, 168, 171, 174, 176, 177, 183, 188, 189, 193, 196, 203, 218, 265, 267, 268, 325, 341, 343, 354, 356, 357, 446, 448, 455, 457, 458, 462, 491, 494, 503, 515, 522, 522, 1349, 1352, 1358, 1362, 1373, 1446], "ζ = 1/2": [-45, -45, 74, 74, 97, 97, 104, 104, 112, 112, 120, 120, 139, 139, 152, 152, 154, 154, 161, 161, 162, 162, 169, 169, 177, 177, 184, 184, 186, 186, 211, 211, 235, 235, 257, 257, 338, 338, 344, 344, 349, 349, 448, 448, 456, 456, 471, 471, 483, 483, 510, 510, 527, 527, 1351, 1351, 1361, 1361, 1414, 1414]}, "(ζ, ζ, ζ)": {"ζ = 0": [-93, -93, -93, -79, -79, -79, 0, 0, 0, 144, 144, 144, 154, 154, 154, 165, 165, 165, 165, 165, 171, 171, 171, 177, 179, 179, 187, 187, 187, 197, 197, 197, 215, 275, 275, 275, 311, 343, 343, 362, 362, 362, 449, 449, 449, 455, 455, 455, 500, 500, 500, 515, 515, 515, 1349, 1349, 1358, 1358, 1358, 1454], "ζ = 1/2*": [39, 39, 87, 87, 87, 87, 97, 97, 131, 131, 131, 131, 135, 135, 149, 149, 152, 152, 152, 152, 170, 170, 173, 173, 173, 173, 189, 189, 189, 189, 199, 199, 249, 249, 249, 249, 332, 332, 345, 345, 345, 345, 445, 445, 463, 463, 477, 477, 477, 477, 520, 520, 520, 520, 1344, 1344, 1392, 1392, 1392, 1392], "ζ = 1": [52, 52, 52, 52, 112, 112, 119, 119, 119, 119, 119, 119, 149, 149, 149, 149, 149, 149, 166, 166, 166, 166, 176, 176, 176, 176, 176, 176, 181, 181, 222, 222, 222, 222, 222, 222, 343, 343, 343, 343, 343, 343, 456, 456, 456, 456, 480, 480, 480, 480, 480, 480, 541, 541, 1380, 1380, 1380, 1380, 1380, 1380]}}, "density_of_states": {"bin_width_cm-1": 100, "percent_of_modes": [9, 39, 9, 10, 14, 6, 0, 0, 0, 0, 0, 0, 0, 8, 2], "percent_imaginary": 3.0}, "mean_frequency_cm-1": null, "zero_point_energy_meV_per_atom": null, "vibrational_entropy_J_per_K_mol_atoms": null, "isochoric_heat_capacity_J_per_K_mol_atoms": null}, "ground_state": {"method": "r²SCAN", "program": "our DFT code", "energy_above_hull_meV_per_atom": 70, "magnetic_order": "none"}, "notes_on_the_results": {"notes": ["The imaginary modes weren't calculated again with more k-points, although too few can make one where the bands are steep.", "There are imaginary modes at 2 of the 3 wavevectors that were calculated. The lowest calculated mode is 93i cm⁻¹ at Γ. It has 69% of its kinetic energy on C and 31% on Y. C moves furthest. So the crystal, as calculated, would distort at 0 K, unless zero-point motion prevents it. Heat can make such a structure stable, which harmonic phonons can't show.", "The sums over the modes don't count as values, since they need every mode to be real. With every imaginary mode, which is 3.0% of all, taken as a real one of the same size, the sums over the zone give a mean frequency of 359 cm⁻¹, a zero-point energy of 66.7 meV per atom, and at 298 K an entropy of 25.0 and a heat capacity of 19.6 J/(K·mol of atoms). The lowest gap in the spectrum runs from 275 to 311 cm⁻¹.", "It's calculated as a metal, without LO–TO splitting, so if the real crystal has a gap, the top of each band of modes may be too low."]}, "run_times": {"this_property": ["Our DFT code, r²SCAN single point (20 atoms, 432 k-points): 36 s on 4 vCPUs (AMD EPYC).", "Our DFT code, r²SCAN single point, 24 runs: from 38 s (20 atoms, 432 k-points) to 1.8 min (40 atoms, 6×6×6 k-mesh) on 16 vCPUs (AMD EPYC), summing to 33 min.", "phonopy, phonon spectrum and thermal properties from given force constants (20 atoms): 2 s on 4 vCPUs (AMD EPYC).", "phonopy, phonon density of states from given force constants (20 atoms): 2 s on 4 vCPUs (AMD EPYC).", "phonopy, phonon dispersion from given force constants (20 atoms): 2 s on 4 vCPUs (AMD EPYC).", "Together these used 9.0 vCPU-hours."]}}